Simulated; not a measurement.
{"material": "amorphous Ca₀.₉Sc₀.₁O₁.₀₅ on Si", "family": "amorphous insulators on silicon, germanium and other cubic channels", "design": {"channel": "Si", "host": "Ca", "guest": "Sc", "share": 0.1, "nitrogen": 0}, "what": "one cell of amorphous Ca₀.₉Sc₀.₁O₁.₀₅", "formula": "Ca50Sc6O59", "method": "Quenched from the melt with the learned potential PET-MAD, which also gave the vibrations, and relaxed with its cell in r²SCAN (our DFT code). The gap with vibrations is from one snapshot, so its difference from the gap at rest is noisy. A gap is at Γ. It passes over one filled level for every 20 anions, and up to as many empty ones that are spread over fewer than ten atoms. Our DFT code is version 0.2.0, and VASP is version 6.6.1, in our patched build r10. PET-MAD gives forces in two ways, as the gradient of its energy and by a quicker direct prediction, which needn't agree with it. This cell was quenched with the gradient, and the glasses in the method's own check against measurements with the direct forces. The optical permittivity is from r²SCAN in VASP.", "check_against_measurements": {"summary": "This method failed its check, against internal photoemission from one group on 12 channels and photoemission from seven groups on silicon. Between channels, a change in the insulator's conduction edge over the channel's valence edge was 0.68 eV off (root mean square), where 0.5 was allowed and predicting no change gives 0.70. A change of insulator was 0.69 eV off for electrons, against 0.64, and 0.87 for holes, against 0.92. Without silica, both were about twice as far off as predicting no change. Against internal photoemission, the conduction edges of insulators other than silica lay 0.5 eV too low on silicon, on average, and 0.5 eV too high on germanium. Barriers for holes were 0.7 eV too high on average, and Al₂O₃'s and HfO₂'s on silicon 0.9 to 2.3 eV too high. Nine of the alloy channels weren't compared, SiGe among them. The channel's gap, which the barrier for electrons subtracts, is unchecked, as are the density, the permittivity and the bonds.", "properties": {}}, "caveats": ["By our own rule, a cell is partly crystallised if its cations' strongest Bragg peak is over half a perfect crystal's. Glassy ones have 0.15 to 0.4 of it, and some lie between.", "The hybrid's gaps of these glasses can miss those of real films by about 2 eV either way. Silica's is 9.9 eV against a measured 8.9 (Afanas'ev and Stesmans, 2000)."], "quench_ps": 14.1, "partly_crystallised": false, "density_g_cm3": 2.96, "optical_permittivity_zz": 3.396, "gap_ev": {"r2scan": 3.259, "hse06": 4.163, "dielectric_dependent_pbe0": 5.266, "dielectric_dependent_pbe0_with_vibrations": 5.085}, "cations": {"Ca": {"anions_around": 5.04, "median_bond_angstrom": 2.326}, "Sc": {"anions_around": 5.0, "median_bond_angstrom": 2.07}}, "largest_force_left_ev_angstrom": 0.034, "structure_from_learned_potential": {"lattice_angstrom": [[12.193, 0.0, 0.0], [0.0, 12.193, 0.0], [0.0, 0.0, 12.193]], "sites_fractional": [["O", 0.7123, 0.1748, 0.3429], ["Ca", 0.0517, 0.9827, 0.3049], ["Ca", 0.9016, 0.0806, 0.906], ["O", 0.2728, 0.2695, 0.1084], ["Ca", 0.4016, 0.546, 0.6641], ["O", 0.9734, 0.1588, 0.731], ["Ca", 0.1325, 0.1457, 0.1094], ["Ca", 0.0654, 0.5781, 0.9981], ["O", 0.1317, 0.8282, 0.3774], ["O", 0.8407, 0.2553, 0.9084], ["O", 0.7489, 0.6583, 0.4286], ["O", 0.4211, 0.3592, 0.5983], ["O", 0.8281, 0.9628, 0.7554], ["O", 0.0086, 0.3834, 0.4348], ["O", 0.2908, 0.8717, 0.5753], ["Ca", 0.1991, 0.4339, 0.1803], ["Ca", 0.8065, 0.4201, 0.0143], ["O", 0.7146, 0.2999, 0.1217], ["Sc", 0.4256, 0.2486, 0.1523], ["Ca", 0.8218, 0.1536, 0.1743], ["Ca", 0.0129, 0.5591, 0.7305], ["Ca", 0.9597, 0.8198, 0.7901], ["Ca", 0.0826, 0.6997, 0.2371], ["Ca", 0.1397, 0.5072, 0.4426], ["Ca", 0.1252, 0.8621, 0.0026], ["Sc", 0.3105, 0.3304, 0.9454], ["Ca", 0.5568, 0.4569, 0.0551], ["Ca", 0.3011, 0.5947, 0.9116], ["Ca", 0.7946, 0.8361, 0.3638], ["Ca", 0.1958, 0.0248, 0.5254], ["O", 0.2933, 0.2086, 0.836], ["O", 0.7214, 0.5822, 0.0791], ["Sc", 0.5271, 0.8068, 0.2762], ["O", 0.6336, 0.7912, 0.6057], ["O", 0.9075, 0.7569, 0.2352], ["Ca", 0.1569, 0.0821, 0.8067], ["O", 0.1927, 0.2068, 0.5699], ["O", 0.4666, 0.0978, 0.2025], ["O", 0.9359, 0.8369, 0.9693], ["Ca", 0.9454, 0.3817, 0.2602], ["O", 0.6594, 0.4232, 0.9008], ["Ca", 0.2643, 0.3246, 0.6963], ["O", 0.1905, 0.7022, 0.0657], ["O", 0.7508, 0.0428, 0.0291], ["Ca", 0.6752, 0.9544, 0.8662], ["O", 0.9999, 0.2109, 0.2212], ["O", 0.499, 0.6531, 0.2934], ["O", 0.4823, 0.3758, 0.2373], ["Ca", 0.6585, 0.231, 0.9583], ["Ca", 0.5761, 0.7158, 0.7668], ["Ca", 0.5797, 0.9887, 0.1021], ["Ca", 0.4659, 0.9227, 0.5605], ["O", 0.8459, 0.3944, 0.6474], ["O", 0.0729, 0.9358, 0.6748], ["O", 0.7938, 0.448, 0.3226], ["Ca", 0.8169, 0.6841, 0.9451], ["O", 0.0634, 0.1447, 0.9466], ["Ca", 0.3911, 0.4994, 0.3582], ["Ca", 0.1086, 0.2288, 0.3819], ["O", 0.6694, 0.8414, 0.2031], ["O", 0.3924, 0.7198, 0.7988], ["Ca", 0.5791, 0.6427, 0.4981], ["Ca", 0.7968, 0.2377, 0.7299], ["O", 0.3893, 0.6156, 0.5042], ["Sc", 0.9399, 0.0309, 0.6334], ["Ca", 0.7907, 0.6136, 0.2489], ["Ca", 0.342, 0.677, 0.1624], ["Sc", 0.8144, 0.0784, 0.4228], ["O", 0.244, 0.3724, 0.3626], ["O", 0.3615, 0.4407, 0.8243], ["O", 0.6044, 0.2173, 0.7744], ["O", 0.6536, 0.7812, 0.9214], ["Ca", 0.8114, 0.7102, 0.5895], ["O", 0.2493, 0.9334, 0.8761], ["Ca", 0.76, 0.5016, 0.7669], ["O", 0.4347, 0.8921, 0.3739], ["Ca", 0.8633, 0.4875, 0.4862], ["O", 0.5118, 0.0007, 0.9395], ["O", 0.9857, 0.0888, 0.4779], ["Ca", 0.5887, 0.7063, 0.0702], ["O", 0.109, 0.6943, 0.8152], ["O", 0.099, 0.3972, 0.7211], ["O", 0.4412, 0.599, 0.0343], ["Ca", 0.6593, 0.3395, 0.2869], ["O", 0.4427, 0.8395, 0.1355], ["Ca", 0.5309, 0.3849, 0.7727], ["O", 0.682, 0.9668, 0.4495], ["O", 0.4706, 0.2929, 0.9998], ["Ca", 0.2362, 0.8118, 0.739], ["O", 0.5903, 0.5535, 0.6789], ["Ca", 0.4, 0.8569, 0.9428], ["Sc", 0.7151, 0.9408, 0.6133], ["O", 0.0304, 0.5179, 0.1764], ["O", 0.7782, 0.1089, 0.5876], ["O", 0.873, 0.8777, 0.5443], ["O", 0.24, 0.6015, 0.3012], ["Ca", 0.0465, 0.8007, 0.5301], ["Ca", 0.3143, 0.9806, 0.2429], ["Ca", 0.0159, 0.2889, 0.6015], ["Ca", 0.594, 0.1665, 0.6001], ["O", 0.5783, 0.9981, 0.694], ["Ca", 0.8421, 0.8875, 0.1239], ["O", 0.4572, 0.1048, 0.5045], ["O", 0.9962, 0.6233, 0.5467], ["Ca", 0.3008, 0.7584, 0.4285], ["O", 0.2151, 0.0847, 0.3525], ["O", 0.8632, 0.9983, 0.2813], ["Ca", 0.0188, 0.3214, 0.875], ["Ca", 0.5554, 0.0636, 0.3603], ["Ca", 0.4522, 0.1072, 0.8139], ["O", 0.8401, 0.6726, 0.7624], ["O", 0.9248, 0.5045, 0.9024], ["Ca", 0.3437, 0.2457, 0.4676], ["O", 0.1504, 0.9659, 0.1485], ["O", 0.1924, 0.4445, 0.9858]]}, "structure_after_r2scan": {"lattice_angstrom": [[11.953, 0.137, 0.037], [0.137, 12.133, 0.183], [0.037, 0.183, 12.452]], "sites_fractional": [["O", 0.7142, 0.1741, 0.3387], ["Ca", 0.058, 0.9828, 0.3096], ["Ca", 0.8982, 0.0745, 0.9078], ["O", 0.2705, 0.267, 0.1042], ["Ca", 0.396, 0.5797, 0.6771], ["O", 0.9766, 0.1603, 0.7299], ["Ca", 0.1287, 0.1485, 0.1077], ["Ca", 0.0629, 0.5761, 0.003], ["O", 0.1188, 0.816, 0.3772], ["O", 0.8395, 0.2551, 0.9033], ["O", 0.7508, 0.6583, 0.436], ["O", 0.4465, 0.313, 0.6065], ["O", 0.8256, 0.9694, 0.7564], ["O", 0.0082, 0.3851, 0.4324], ["O", 0.2792, 0.8594, 0.5708], ["Ca", 0.2086, 0.4313, 0.1809], ["Ca", 0.8065, 0.4187, 0.0104], ["O", 0.7132, 0.303, 0.1207], ["Sc", 0.4264, 0.2481, 0.1467], ["Ca", 0.8211, 0.153, 0.1767], ["Ca", 0.019, 0.5565, 0.7326], ["Ca", 0.9554, 0.8209, 0.7906], ["Ca", 0.075, 0.6951, 0.2352], ["Ca", 0.1431, 0.5058, 0.4376], ["Ca", 0.1252, 0.8753, 0.0059], ["Sc", 0.3109, 0.3353, 0.9409], ["Ca", 0.5547, 0.4597, 0.0493], ["Ca", 0.2975, 0.6015, 0.9089], ["Ca", 0.806, 0.8321, 0.3679], ["Ca", 0.1911, 0.0272, 0.5289], ["O", 0.2873, 0.2155, 0.8361], ["O", 0.7197, 0.5808, 0.0756], ["Sc", 0.5277, 0.8, 0.2746], ["O", 0.6308, 0.7927, 0.604], ["O", 0.8952, 0.7436, 0.2294], ["Ca", 0.1559, 0.0857, 0.8055], ["O", 0.1964, 0.2067, 0.5713], ["O", 0.4705, 0.0974, 0.2031], ["O", 0.9341, 0.8452, 0.9677], ["Ca", 0.9388, 0.3869, 0.2619], ["O", 0.6568, 0.4256, 0.8989], ["Ca", 0.2736, 0.3262, 0.6908], ["O", 0.181, 0.707, 0.0632], ["O", 0.7501, 0.0461, 0.0325], ["Ca", 0.6705, 0.9642, 0.8639], ["O", 0.9989, 0.2152, 0.2238], ["O", 0.5217, 0.6413, 0.2823], ["O", 0.4745, 0.3786, 0.2255], ["Ca", 0.6581, 0.2318, 0.9579], ["Ca", 0.5922, 0.7189, 0.7687], ["Ca", 0.5784, 0.9874, 0.1001], ["Ca", 0.4629, 0.9147, 0.5614], ["O", 0.8457, 0.3959, 0.6485], ["O", 0.0763, 0.9387, 0.6832], ["O", 0.7819, 0.4502, 0.3271], ["Ca", 0.8125, 0.6903, 0.9498], ["O", 0.0611, 0.1351, 0.9485], ["Ca", 0.3982, 0.5015, 0.3512], ["Ca", 0.1088, 0.2297, 0.3798], ["O", 0.6699, 0.8443, 0.2082], ["O", 0.3982, 0.7253, 0.7924], ["Ca", 0.5806, 0.641, 0.5064], ["Ca", 0.7941, 0.2339, 0.7268], ["O", 0.3872, 0.6046, 0.5027], ["Sc", 0.94, 0.0323, 0.6359], ["Ca", 0.7578, 0.6167, 0.2541], ["Ca", 0.3347, 0.6825, 0.1548], ["Sc", 0.8183, 0.0784, 0.4234], ["O", 0.2501, 0.3707, 0.365], ["O", 0.3605, 0.4479, 0.8132], ["O", 0.6098, 0.2111, 0.7803], ["O", 0.6438, 0.7919, 0.9271], ["Ca", 0.8142, 0.7076, 0.5936], ["O", 0.2526, 0.9356, 0.8764], ["Ca", 0.7645, 0.5005, 0.7715], ["O", 0.4352, 0.8791, 0.3767], ["Ca", 0.8589, 0.4886, 0.4855], ["O", 0.5082, 0.0091, 0.9419], ["O", 0.9917, 0.0842, 0.48], ["Ca", 0.5842, 0.7074, 0.0725], ["O", 0.1138, 0.692, 0.8082], ["O", 0.1025, 0.3942, 0.7187], ["O", 0.438, 0.6089, 0.0281], ["Ca", 0.6536, 0.339, 0.2823], ["O", 0.4406, 0.8399, 0.1382], ["Ca", 0.5337, 0.3854, 0.7638], ["O", 0.6941, 0.9639, 0.4505], ["O", 0.4696, 0.2967, 0.9967], ["Ca", 0.2339, 0.8202, 0.7424], ["O", 0.5883, 0.557, 0.6793], ["Ca", 0.4097, 0.8573, 0.9378], ["Sc", 0.7143, 0.9431, 0.6137], ["O", 0.0382, 0.5127, 0.1772], ["O", 0.7775, 0.1103, 0.5842], ["O", 0.8787, 0.8749, 0.5596], ["O", 0.2452, 0.6029, 0.2968], ["Ca", 0.0568, 0.7982, 0.5413], ["Ca", 0.3197, 0.9838, 0.2444], ["Ca", 0.0188, 0.2925, 0.6011], ["Ca", 0.5794, 0.1711, 0.6016], ["O", 0.5709, 0.9954, 0.6952], ["Ca", 0.8425, 0.8884, 0.1278], ["O", 0.4602, 0.0912, 0.4957], ["O", 0.9961, 0.6223, 0.5547], ["Ca", 0.2954, 0.7542, 0.4261], ["O", 0.2181, 0.082, 0.3576], ["O", 0.8694, 0.9948, 0.2835], ["Ca", 0.0144, 0.3126, 0.8654], ["Ca", 0.5631, 0.0547, 0.3577], ["Ca", 0.4495, 0.1129, 0.8133], ["O", 0.8218, 0.6804, 0.77], ["O", 0.9284, 0.5019, 0.8994], ["Ca", 0.3477, 0.2361, 0.4667], ["O", 0.1541, 0.9687, 0.1535], ["O", 0.2037, 0.4553, 0.9897]]}, "run_times": ["r²SCAN and HSE06 on the channel's crystal in our DFT code (8 atoms): 26 s on 16 vCPUs (Intel Xeon).", "melt and quench of the insulator on the channel with PET-MAD, 10 runs (227 atoms): 669 to 2,847 s each on 16 vCPUs (AMD EPYC, Intel Xeon).", "r²SCAN relaxation of the stack in our DFT code, 10 runs (227 atoms): 162 to 442 s each on 16 vCPUs (AMD EPYC, Intel Xeon).", "melt, quench and vibrations of the glass with PET-MAD, on its energy's gradient, 6 runs (115 atoms): 4,518 to 4,684 s each on 4 vCPUs (AMD EPYC).", "r²SCAN relaxation of the glass in our DFT code, 6 runs (115 atoms): 84 to 730 s each on 16 vCPUs (AMD EPYC, Intel Xeon).", "levels of the glass in our DFT code, once with HSE06 and twice with dielectric-dependent PBE0, 6 runs (115 atoms): 312 to 742 s each on 16 vCPUs (AMD EPYC, Intel Xeon)."]}